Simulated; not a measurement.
{"film": "amorphous Ga–Zn oxide (Ga:Zn = 2:1)", "defect": "an added water molecule", "series": "Water molecules in amorphous Ga–Zn oxide (Ga:Zn = 2:1), from site to site", "method": "Plane-wave PAW DFT in our DFT code, at the one k-point (¼, ¼, ¼) and at the film's own fixed lattice. r²SCAN found the structures, with the middle of a smooth cutoff at 330 eV in the searches and then at 540 eV. HSE06, DD-PBE0 and HISS are single points at those structures, at 510 eV. DD-PBE0 has 1/ε∞ = 0.313 of exact exchange, by the film's calculated ε∞, and HISS is a double range-separated hybrid. An even number of electrons was relaxed without spin, and then tested for a lower magnetic state in r²SCAN, but not in the hybrids. \"HSE06, relaxed\" is no single point, but has each structure converged again in HSE06. At each charge DFT relaxed starting structures about the site. Where a first round of those gave a form of the wanted sort, with an even number of electrons, a learned potential proposed more. The lowest form of that sort was taken, which needn't be the lowest in the cell. Where hops were searched, it then settled, step by step, into any lower minimum that it reaches with its charge kept, either over less than 0.2 eV or, if that minimum is no hop away, by a way no higher than its lowest hop. The film wasn't annealed about it. Only the neutral molecule was searched, whole or split into two hydroxyls. For those, each H in turn was also tried on every O within 6 Å of the chosen one, so they needn't be neighbours. The first starts lay within about 3.5 Å of the chosen O, and were followed wherever they relaxed to. No dispersion correction was added, which would lower a molecule's energy in the film. Its turning and rattling are treated as harmonic vibrations, which is crude in a wide void. A formation energy counts from the free molecule at rest. The edges are from a 2×2×2 mesh through Γ. Electrons that spread over more than a quarter of the atoms are the band's, and give no value. Atoms' charges and spins, lengths and harmonic wavenumbers are r²SCAN's, the last with all but the defect's own atoms held. A free energy adds the ideal gases, those atoms' modes and an O₂'s spin states, less the chosen O's three modes for each O of the film that those atoms include or replace, and no other change in the film's vibrations or edges. To see whether the glass itself had relaxed, each of r²SCAN's forms was undone and relaxed, which can miss a gain. A form one hop away wasn't, and may include one. It's the end of a hop that was recorded, and others may end lower. In, Ga and Zn count as bonded to O, F or N within 2.65, 2.35 and 2.5 Å, and to Cl within 0.35 more. Two anions are bonded within 2.1 Å, or 2.3 with Cl. A metal's count of O leaves out an added O₂. Its bond to O is broken or made if it passes that length by 0.15 Å on both sides. Coordinates are in Å from the middle of the defect's anions, or from the O that has most of a lone hole, as are a form's distances to the chosen site and to other forms. The film's change leaves out any atom that is added or taken out, with its bonds.", "film's_making": "The film is modelled by 8 cubic, periodic and stoichiometric cells of 168 atoms, with no surface and no hydrogen of their own. A learned potential cooled each from a melt, at 10 K/ps from 1,900 to 700 K, at no pressure. r²SCAN relaxed the cells to zero pressure, though a cube keeps a shear stress of about 1 GPa, and aged them: it put a vacancy (neutral, and +2) or a proton at each O, or a hydride beside each metal atom, relaxed, undid that and relaxed again, and kept any form that was over 0.04 eV lower with no O–O or metal–metal bond. A wider search can still find lower ones. A sputtered or ALD film isn't made so, and its structure may differ.", "known_errors": "At 30 sites of ten such defects in three compositions, r²SCAN's search was repeated with up to twice the starts and other random shakes. Of their 55 forms, 51 kept their energy within 0.05 eV. The other four differed by 0.3 to 0.5 eV (20 to 35% of r²SCAN's mean gap), two each way, so a search can miss a lower form. In cells four times as large, relaxed again in r²SCAN at the lower cutoff and with no new search, 55 formation energies moved by 0.13 eV, and 39 levels by 0.12 (root mean squares; both about 9% of that gap). Those of charged added O, of two holes and of two trapped electrons moved by up to 0.5. At the same structures, 16 r²SCAN levels differed in VASP by 0.04 eV, and 47 formation energies by 0.08 (root mean squares; 3 and 6% of that gap).", "lab_check": "No energy or level of this defect in an amorphous film was compared with a measurement, so those and their trends with composition are unchecked. In crystals, the enthalpies of making Zn(OH)₂, GaOOH and In(OH)₃ from their metals' oxides and water vapour were compared with measured ones, at 298 K and with r²SCAN's harmonic modes. HSE06's were 20% off (0.14 eV for each H₂O; a root mean square), within our bar of 0.2 eV, DD-PBE0's 19%, HISS's 18% and r²SCAN's 6%. HSE06's changes between metals were off by 97% of the measured changes (0.2 eV), which misses our bar of 50%, mostly as it binds GaOOH's water too weakly. The other hybrids' were about as far off, and r²SCAN's by 25%.", "cell": {"atoms": "Ga48 Zn24 O96", "side_Å": 12.9, "film's_density_g/cm³": 5.08}, "site": "cell 7, site 84, an O that was chosen beside its cell's widest void", "cell's_gap_eV": {"r²SCAN": 1.65, "HSE06": 2.89, "DD-PBE0": 4.23, "HISS": 3.79, "HSE06, relaxed": 2.83}, "charges": [{"charge": "0", "starting_structures": "167", "it_is": "two hydroxyls", "its_anions": [{"atom": "O", "its_metals_(and_how_many_O_each_has)": "Ga at 1.87 Å (4 O), Zn at 2.12 Å (5 O)", "Bader_charge_e": -1.27}, {"atom": "O", "its_metals_(and_how_many_O_each_has)": "Ga at 1.92 Å (4 O), Zn at 2.05 Å (4 O), Zn at 2.16 Å (5 O)", "Bader_charge_e": -1.32}], "hydrogen": [{"nearest_O_Å": 0.986, "next_O_Å": 1.78, "between_those_O_Å": 2.72, "nearest_O's_metals": "Ga at 1.92 Å (4 O), Zn at 2.05 Å (4 O), Zn at 2.16 Å (5 O)", "other_H_Å": 3.554, "Bader_charge_e": 0.64}, {"nearest_O_Å": 0.979, "next_O_Å": 2.09, "between_those_O_Å": 3.05, "nearest_O's_metals": "Ga at 1.87 Å (4 O), Zn at 2.12 Å (5 O)", "other_H_Å": 3.554, "Bader_charge_e": 0.6}], "from_the_chosen_site_Å": 2.34, "film's_change": {"furthest_move": "O by 1.33 Å", "move_over_0.5_Å": "7 O, 2 Zn and 2 Ga", "bonds_broken": "2 Ga–O and 4 Zn–O", "bonds_made": "3 Ga–O and 4 Zn–O"}, "atoms_within_3.5_Å_xyz": "O 0.39 -1.23 0.45; O -0.39 1.23 -0.45; H 0.14 1.34 0.38; Zn 0.92 -0.23 -1.35; Ga -1.83 0.10 -1.02; H 0.51 -2.20 0.32; O -0.79 -0.88 -2.17; O 1.58 1.33 1.42; Ga 0.23 -1.02 2.29; O -2.85 -0.52 0.30; Zn -0.17 2.41 -2.11; O 1.38 1.40 -2.55; O 2.36 -1.20 -2.14; O 0.08 0.48 3.44; Zn -2.43 -2.16 1.28", "its_own_atoms'_wavenumbers_cm⁻¹": [3503, 3303, 1151, 960, 797, 619, 541, 472, 404, 315, 230, 174], "formation_energy_eV": {"r²SCAN": -1.15, "HSE06": -0.85, "DD-PBE0": -0.95, "HISS": -1.06, "HSE06, relaxed": -0.82}, "to_add_for_a_free_energy_eV": {"against": "0.01 bar of H₂O"}, "lowest_form_of_the_other_sort": {"it_is": "a whole molecule", "its_anions": [{"atom": "O", "its_metals_(and_how_many_O_each_has)": "Ga at 2.22 Å (5 O)", "Bader_charge_e": -1.28}], "hydrogen": [{"nearest_O_Å": 0.976, "next_O_Å": 1.9, "between_those_O_Å": 2.86, "nearest_O's_metals": "Ga at 2.22 Å (5 O)", "other_H_Å": 1.587, "Bader_charge_e": 0.61}, {"nearest_O_Å": 0.998, "next_O_Å": 1.71, "between_those_O_Å": 2.71, "nearest_O's_metals": "Ga at 2.22 Å (5 O)", "other_H_Å": 1.587, "Bader_charge_e": 0.65}], "from_the_chosen_site_Å": 2.77, "film's_change": {"furthest_move": "Zn by 0.42 Å", "bonds_broken": "1 Zn–O", "bonds_made": "1 Zn–O"}, "atoms_within_3.5_Å_xyz": "O 0.00 0.00 0.00; H 0.32 -0.74 0.55; H -0.01 -0.32 -0.94; Ga -0.96 1.67 1.11; O -0.04 -0.99 -2.52; O -1.27 0.23 2.40; O 0.52 2.66 0.72; O 1.34 -2.02 1.52; O -2.24 1.84 -0.19; O 2.47 0.84 1.46; Ga 2.13 2.17 0.12; O -2.83 -0.78 -1.39; Ga 2.84 -0.96 1.42; O 2.19 1.87 -1.73; Zn -1.76 -0.10 -2.96", "its_own_atoms'_wavenumbers_cm⁻¹": [3503, 3074, 1673, 787, 760, 679, 283, 241, 142], "formation_energy_eV": {"r²SCAN": -0.92, "HSE06": -0.65, "DD-PBE0": -0.67, "HISS": -0.73, "HSE06, relaxed": -0.62}, "to_add_for_a_free_energy_eV": {"against": "0.01 bar of H₂O"}}}], "two_hydroxyls_over_the_whole_molecule_eV": {"r²SCAN": -0.23, "HSE06": -0.21, "DD-PBE0": -0.28, "HISS": -0.33, "HSE06, relaxed": -0.2}, "notes": ["At charge 0, the film doesn't go back once the defect is undone, but in r²SCAN stays 0.21 eV over where it began."], "note_on_the_runs": "A run of rough relaxations has up to four, with the time of all and the steps of the longest.", "run_times": ["rough r²SCAN relaxations of a search, in our DFT code, 45 runs (168 to 171 atoms): 93 to 2,330 s each on 4 vCPUs (AMD EPYC, AMD EPYC 9755, Intel Xeon).", "relaxations with a learned potential, and not DFT (171 atoms): 8 s on one shared H100.", "r²SCAN relaxation and single point, in our DFT code, 3 runs (168 to 171 atoms): 282 to 371 s each on 8 vCPUs (AMD EPYC 9755, Intel Xeon).", "single points in HSE06, DD-PBE0, HISS, with the search for lower states, in our DFT code, 2 runs (171 atoms): 38 s each on one H100.", "HSE06 relaxation and single point, in our DFT code, 2 runs (171 atoms): 21 to 22 s each on one H100.", "r²SCAN force constants by finite differences, in our DFT code, 3 runs (168 to 171 atoms): 245 to 957 s each on 8 vCPUs (AMD EPYC, Intel Xeon).", "the molecule H₂O in each method, with its modes, in our DFT code (3 atoms): 268 s on 8 vCPUs (AMD EPYC).", "rough r²SCAN relaxations of a search, in our DFT code (168 atoms): 8 s on one H200.", "r²SCAN relaxation and single point, in our DFT code (168 atoms): 11 s on one H200.", "single points in HSE06, DD-PBE0, HISS, with the search for lower states, in our DFT code (168 atoms): 35 s on one H200.", "HSE06 relaxation and single point, in our DFT code (168 atoms): 19 s on one H200.", "single points in r²SCAN, HSE06, DD-PBE0, HISS, with the search for lower states, in our DFT code (168 atoms): 110 s on one H200.", "single points in HSE06, with the search for lower states, in our DFT code (168 atoms): 32 s on one H200."]}